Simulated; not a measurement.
{"formula": "Y5Co2Ge", "space_group": "I4/mcm", "property": "Bader charges", "method": {"name": "r²SCAN, with Bader's analysis of the density", "program": "our DFT code", "known_error": "In our tests on over 100 crystals, our DFT code's and VASP's mean charges of an element differed by 0.01 e in the median, and by about 0.3 e at most, in perchlorates, where our DFT code's match a calculation with all the electrons."}, "notes": ["Sites are numbered by element in the order of the structure's list, and are given only where an element's atoms differ by 0.05 e or more.", "A Bader charge is not an oxidation state: in a salt it's usually smaller, and in an alloy it also counts how the atoms share the space.", "Our own script averages the atoms' charges, and gives any maximum of the density on a bond between two like atoms of a non-metal or metalloid to those atoms.", "Electrons between the atoms, as in an electride, count as an atom's unless the density has a maximum there.", "The remaining notes are on the crystal's structure and ground state.", "r²SCAN puts the magnetic metals Cr, Fe and Co too low in energy beside many of their compounds, so one that has been made can seem unstable, most of all where that element is among its competing phases.", "r²SCAN can give a metal moments that are too large, or that the real one lacks, and can choose the wrong order."], "values": {"mean_charges_e": {"Y": 1.3, "Co": -2.02, "Ge": -2.48}, "charges_of_unlike_sites_e": {"Y1": 1.24, "Y2": 1.32}, "mean_basin_volumes_Å3": {"Y": 19.4, "Co": 27.5, "Ge": 38.4}}, "structure": {"cell": {"a": 7.437, "c": 13.758}, "sites": [["Y", "4c", 0, 0, 0], ["Y", "16l", 0.1697, 0.6697, 0.1411], ["Co", "8h", 0.3931, 0.8931, 0], ["Ge", "4a", 0, 0, 0.25]], "relaxed_in": "r²SCAN", "starting_structure": "a calculated one from the Alexandria database"}, "ground_state": {"method": "r²SCAN", "program": "our DFT code", "energy_above_hull_meV_per_atom": 50, "magnetic_order": "antiferromagnetic"}, "run_times": {"this_property": ["Our DFT code, r²SCAN single point with Bader charges (32 atoms, 128 k-points, spin-polarised): 2.6 min on 16 vCPUs (AMD EPYC)."]}}